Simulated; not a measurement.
{"formula": "LiYbF4", "space_group": "I4_1/a", "property": "band gap and magnetic moments under pressure", "method": {"name": "r²SCAN, from cells of slightly less and more volume with the shape and atoms relaxed, at 0 K", "program": "dft", "known_error": "In our tests of r²SCAN on nine mostly stiff crystals without moments, the gap's dE/d ln V was on average 1.0 eV from the measured one and its dE/dP 7 meV per GPa, though a soft crystal's error per GPa can be many times that, and those tests say nothing of a magnet's slopes."}, "notes": ["The slopes leave out spin–orbit coupling, which can change them.", "The remaining notes are on the crystal's structure and ground state.", "r²SCAN binds trivalent Yb too weakly, by about 0.6 eV for each Yb atom beyond its usual error, and divalent YbCl₂ by 0.4, in our tests against measurement. It also puts Yb's filled 4f levels too high, which narrows the gap of a compound of divalent Yb or closes it.", "Beside the open 4f shell of trivalent Ce, Eu or Yb, the gap in r²SCAN usually opens at the 4f levels, and was 4 to 8 times too narrow in our tests on five oxides.", "With spin–orbit coupling a gap in r²SCAN is usually too narrow, so it needn't be nearer the real one than the gap without.", "r²SCAN can choose the wrong magnetic order, or give one to a crystal that really has none."], "caution": "Some of these results are doubtful; see the notes after them.", "values": {"gap_slope_with_pressure_meV_per_GPa": 1.8, "gap_slope_with_log_volume_eV": -0.16, "least_direct_gap_slope_with_log_volume_eV": -0.16, "log_moment_slope_with_log_volume": 0.0, "hydrostatic_bulk_modulus_GPa": 90.7}, "structure": {"origin_choice": 2, "cell": {"a": 5.114, "c": 10.562}, "sites": [["Li", "4a", 0, 0.25, 0.125], ["Yb", "4b", 0, 0.25, 0.625], ["F", "16f", 0.1691, 0.0296, 0.7921]], "relaxed_in": "r²SCAN", "starting_structure": "a measured one from the Crystallography Open Database"}, "ground_state": {"method": "r²SCAN", "program": "dft", "energy_above_hull_meV_per_atom": 0, "band_gap_eV": 1.24, "band_gap_with_spin_orbit_eV": 0.9, "magnetic_order": "ferromagnetic", "kind_of_order_is_decided_in_this_method": false}, "notes_on_the_results": {"notes": ["With 2% less and more volume (steps of 0.02 in ln V), and the shape and atoms relaxed, in the same magnetic order, the pressure changes by +1.89 and −1.74 GPa, which is a bulk modulus of 90.7 GPa. Each 1% of volume changes a by 0.39% and c by 0.21%.", "The r²SCAN gap changes by +3 meV when squeezed and by −3 meV when stretched, so dE/d ln V is −0.16 eV and dE/dP is 1.8 meV per GPa.", "The gap stays direct, so the least direct gap has nearly the same slope.", "The integral of the spin density's size, which is 0.17 μB per atom, changes by −0.01% when squeezed and by +0.01% when stretched, so d ln m/d ln V is 0.00. The net moment doesn't change.", "A slope of under 1 eV in the volume is within the method's error, so even its sign is unsure.", "The remaining notes are on the crystal's structure and ground state.", "The magnetic order is undecided, since the lowest states are too close to rank with confidence.", "The gap depends on the order: in r²SCAN and on the same k-points, another state, with opposed spins and no net moment, has a gap that is 0.05 eV wider."]}, "run_times": {"this_property": ["r²SCAN relaxation in a fixed cell, 5 runs (12 atoms, 300 k-points, spin-polarised): from 19 s (1 step) to 56 s (4 steps) on 16 vCPUs (AMD EPYC), summing to 3.0 min.", "r²SCAN single point with band energies, 3 runs (12 atoms, 300 k-points, spin-polarised): from 17 s (bands at 24 k-points) to 22 s (bands at 25 k-points) on 16 vCPUs (AMD EPYC), summing to 57 s.", "Together these used 63 vCPU-minutes."]}}